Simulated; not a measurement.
{"formula": "P2S7", "space_group": "P2_1/c", "property": "surface energy and band edges", "of": {"face": "(1 0 0)", "termination": "S, with S at 0.96 Å beneath it as cut"}, "method": {"name": "r²SCAN+rVV10 on a slab, with HSE06 for the band edges that are marked so", "program": "dft", "known_error": "In our tests on ten faces, ionisation energies were on average 0.4 eV off in HSE06 and 0.8 in r²SCAN, and up to 1.1 and 1.7 too low (MgO), and seven faces' affinities 0.3 and 0.4 eV off on average, and up to 0.9 and 1.2; the surface energy is untested."}, "notes": ["Layers, chains or molecules can stay where the learned potential left them, with forces under the limit, so the outer atoms' moves are unsure.", "The cut isn't flat, but goes round some atoms.", "The cut breaks no bond between nearest neighbours.", "The slab is bare and stoichiometric. A learned potential (PET-OMat) chose its cut and starting positions, from which r²SCAN+rVV10 relaxed it, with its middle held. A reconstruction may have been missed.", "The remaining notes are on the crystal's structure and ground state.", "The gap in r²SCAN+rVV10 is typically 20 to 30% too narrow, by our tests."], "values": {"surface_energy_J_per_m2": 0.15, "ionisation_energy_eV": 6.55, "electron_affinity_eV": 4.29, "ionisation_energy_hse06_eV": 6.94, "electron_affinity_hse06_eV": 3.98, "gap_at_face_eV": 2.26, "tensile_surface_stress_averaged_over_directions_N_per_m": 0.0, "outer_atoms_move_out_from_slab_middle_A": {"S": 0.09}}, "structure": {"cell": {"a": 6.506, "b": 10.755, "c": 12.64, "beta": 93.64}, "sites": [["P", "4e", 0.02, 0.1824, 0.1005], ["P", "4e", 0.3432, 0.7059, 0.8197], ["S", "4e", 0.0325, 0.6461, 0.8224], ["S", "4e", 0.0766, 0.2204, 0.9414], ["S", "4e", 0.1533, 0.6571, 0.1058], ["S", "4e", 0.2336, 0.0708, 0.1548], ["S", "4e", 0.2875, 0.6205, 0.3942], ["S", "4e", 0.404, 0.7404, 0.6605], ["S", "4e", 0.4476, 0.0969, 0.6187]], "relaxed_in": "r²SCAN+rVV10", "starting_structure": "a calculated one from the Materials Project", "slab": {"atoms": 108, "thickness_A": 19.5, "surface_cell": {"a": 10.76, "b": 12.64, "gamma": 90.0}}}, "ground_state": {"method": "r²SCAN+rVV10", "program": "dft", "energy_above_hull_meV_per_atom": 0, "magnetic_order": "none"}, "notes_on_the_results": {"notes": ["Another cut of this face gives 0.19 J/m²."]}, "run_times": {"this_property": ["The learned potential PET-OMat, first guess at the structure, which DFT may not use (36 atoms): 12 s on 4 vCPUs (AMD EPYC).", "The learned potential PET-OMat, screening and relaxations of candidate slabs, 4 runs: from 3.5 min (at most 128 atoms, 1 face) to 8.2 min (at most 128 atoms, 12 faces) on 16 vCPUs, summing to 22 min.", "r²SCAN+rVV10 relaxation in a fixed cell, 8 runs (cell with vacuum): from 21 s (36 atoms, 6 k-points, 8 steps) to 1.9 min (108 atoms, 4 k-points, 7 steps) on 16 vCPUs (AMD EPYC), summing to 10 min.", "r²SCAN+rVV10 single point, 14 runs: from 12 s (36 atoms, 24 k-points) to 62 s (108 atoms, 4 k-points, cell with vacuum) on 16 vCPUs (AMD EPYC), summing to 6.8 min.", "r²SCAN+rVV10 single point (36 atoms, 2 k-points, cell with vacuum): 24 s on 4 vCPUs (AMD EPYC).", "r²SCAN+rVV10 single point with band energies, 6 runs: from 8 s (36 atoms, 18 k-points, bands at 1 k-point) to 2.4 min (108 atoms, 4 k-points, bands at 12 k-points, cell with vacuum) on 16 vCPUs (AMD EPYC), summing to 7.0 min.", "HSE06 single point with band energies (36 atoms, 8 k-points, bands at 2 k-points): 34 s on 32 vCPUs (AMD EPYC).", "HSE06 single point, 2 runs (cell with vacuum): 88 s (36 atoms, 2 k-points) and 6.2 min (72 atoms, 1 k-point) on 16 vCPUs (AMD EPYC).", "HSE06 single point, 2 runs (72 atoms, 2 k-points, cell with vacuum): 18 to 26 min each on 32 vCPUs (AMD EPYC).", "Together these used 38 vCPU-hours.", "These runs were for 4 cuts of its faces together."]}}